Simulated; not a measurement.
{"material": "amorphous SiO₂/largely crystalline HfO₂ with an oxide layer of 50% Ge and 50% La, at 3.6×10¹⁴ cations/cm²", "family": "thinner and thicker dipole layers between amorphous silica and largely crystalline hafnia", "design": {"dopant": "La", "codopant": "Ge", "share": 50, "cations": 4}, "added_cations_1e14_per_cm2": {"Ge": 1.81, "La": 1.81}, "method": "Learned potentials made this structure. NEP89 quenched the two films, and PET-MAD relaxed them, and then, with every mass set to 25 u, melted the middle of the stack at 5000 K, held it at 3200 K for 4.5 ps, cooled it to 1400 K in 9 ps and then to 100 K, and relaxed it. r²SCAN at 500 eV (PAW, Γ point, dipole correction) then relaxed it for up to 12 steps, towards 0.12 eV/Å. Atoms tagged 0 stayed where the potentials put them, and those tagged 2 moved as one body. The undoped stacks' and crystalline oxides' values were calculated beforehand in the DFT code, with the same PAW files. A threshold shift is the vacuum step of a blank, which is the same stack with a layer of HfO₂, less this stack's. The blank's layer has as many cations as this one. What HSE06 adds to the blank is taken from a blank with eight. No cell was tested for whether bonds still join the silica to the hafnia.", "check_against_measurements": "At this dose the method failed its check. With La, Al and Y, mean shifts from the blank were 0.165 V off, where predicting no shift gives 0.166, though the three came out in the measured order. From the stack with no layer, which wasn't the check's zero, they were 0.05 V off. The measured values were interpolated or scaled from other doses, and the other elements and quantities are unchecked at this one. No measured shift was compared for Ge. Measured with La alone, in other stacks: −55 mV for each 10¹⁴/cm² (Suarez-Segovia et al., IEEE Electron Device Letters), and −0.35 V from a cap of unknown dose (Sato et al., VLSI Symposium 2008).", "limits": "There is no silicon channel, gate metal or fixed charge, and the layer was put at the interface by hand. The potentials have no explicit long-range electrostatics. PET-MAD's energies favour large dipoles more than r²SCAN's do, so it probably exaggerates differences between layers. The slab's free faces can set its gap. The melt's height is fixed by an assumed volume for each oxide, which the added thickness mostly repeats.", "note": "This is one small glass. Its step scatters from glass to glass by 0.6 to 1.2 V, depending on the layer, so only the mean of many is a prediction. A state's shares are as the DFT code divides it among the atoms, and another division would give other shares.", "zero_of_the_shifts": "The blank only adds HfO₂ to HfO₂, which should shift nothing, yet its vacuum step lies 0.21 ± 0.05 V from that of the stack with no layer, for an unknown cause. So the zero of these shifts is unsure by about that much, and those from the blank were mostly more negative than the measured ones.", "threshold_shift_of_all_cells_V": {"mean": -0.225, "standard_error": 0.069, "cells": 127, "mean_from_the_stack_with_no_layer": -0.007}, "r2SCAN": {"vacuum_step_hafnia_less_silica_eV": -0.743, "slab_gap_eV": 3.072, "highest_filled_state_shares": {"Si": 0.0, "O": 0.96, "Hf": 0.04, "Ge": 0.0, "La": 0.0}, "lowest_empty_state_shares": {"Si": 0.02, "O": 0.55, "Hf": 0.07, "Ge": 0.35, "La": 0.02}, "threshold_shift_V": -1.192, "largest_force_left_eV_per_angstrom": 0.089, "dopants": {"Ge": {"effective_coordination_number": 3.97, "oxygen_bond_angstrom": 1.752, "share_of_its_oxygens_on_Si": 0.43, "share_of_its_oxygens_on_Hf": 0.43}, "La": {"effective_coordination_number": 5.47, "oxygen_bond_angstrom": 2.464, "share_of_its_oxygens_on_Si": 0.33, "share_of_its_oxygens_on_Hf": 0.92}}, "Si_O_Si_bridges": 41, "oxygens_on_one_Si": 14, "O_O_bonds": 0}, "structure_from_the_learned_potentials": {"cell_angstrom": [10.5, 10.5, 28.0], "elements": "Si O O O O Si Si O O O Si O Si O O Si Si O Si Si O O O O O O O Si O O Si O O O O O O O Si O Si Si O O Si O Si O O O O Si O O O O Si O O O Si O O Si O O Si O O Si Si Si O Hf Hf O O O O O O O O Hf O Hf O O O O O Hf O Hf O Hf O O O O O Hf Hf O O Hf Hf O O O O O Hf Hf O O O O Hf Hf O O O O Hf Hf O O O O Hf Hf O O Hf Hf O Hf Hf O O O Hf O Ge O O La O Ge O O O La O", "tags": "00000101101101110010101010110010110000110110010101101101111000011010010022122212111111222121212112212111221211122211112212211211122222211221221111111111111", "positions_angstrom": [[2.89, 8.423, 5.972], [7.888, 6.806, 6.32], [8.286, 2.009, 7.298], [9.665, 8.575, 5.824], [4.387, 8.602, 5.396], [9.499, 3.812, 11.633], [6.776, 9.222, 8.853], [4.17, 3.356, 9.952], [4.289, 8.849, 17.171], [8.072, 8.752, 7.989], [0.341, 9.603, 12.377], [3.538, 2.061, 13.29], [1.938, 3.24, 7.039], [7.184, 10.498, 9.794], [7.866, 5.995, 13.81], [8.105, 5.649, 9.897], [1.843, 8.073, 8.513], [3.144, 2.26, 6.559], [7.505, 6.984, 12.54], [1.388, 6.0, 6.514], [7.559, 8.495, 13.05], [4.971, 0.527, 5.806], [10.026, 9.56, 13.768], [1.742, 9.541, 5.614], [8.337, 4.227, 10.626], [8.966, 5.626, 8.508], [10.411, 5.08, 12.02], [9.879, 2.734, 14.211], [0.643, 9.047, 7.972], [0.4, 2.81, 6.734], [0.398, 1.298, 10.285], [2.182, 4.626, 6.276], [4.101, 6.627, 10.264], [8.867, 3.262, 13.032], [7.006, 9.18, 5.561], [5.868, 2.868, 6.251], [1.496, 6.551, 8.045], [10.315, 5.756, 6.216], [3.069, 7.495, 11.173], [6.132, 8.292, 9.994], [8.16, 8.385, 6.395], [6.657, 0.686, 11.172], [6.322, 2.229, 10.726], [10.125, 0.452, 6.344], [8.85, 5.644, 6.885], [2.034, 1.475, 10.224], [0.329, 9.528, 6.434], [2.136, 8.262, 10.07], [4.987, 1.571, 8.31], [10.336, 2.641, 10.97], [2.272, 6.386, 12.036], [9.874, 1.693, 7.316], [10.377, 0.026, 11.124], [5.248, 0.235, 11.798], [2.157, 7.042, 5.536], [6.546, 5.854, 9.532], [5.671, 6.829, 10.461], [2.251, 3.639, 11.548], [8.395, 6.726, 11.136], [5.635, 9.435, 7.726], [4.702, 1.822, 6.718], [6.578, 3.609, 8.612], [3.113, 8.473, 7.589], [2.339, 3.161, 13.106], [1.759, 10.221, 12.84], [1.97, 3.516, 8.624], [2.595, 3.026, 10.07], [10.328, 1.296, 8.8], [8.047, 4.34, 6.42], [5.517, 2.682, 9.399], [7.188, 3.207, 7.142], [5.518, 9.542, 6.113], [3.5, 2.015, 20.776], [10.499, 0.544, 22.169], [10.241, 6.872, 18.528], [6.995, 2.014, 20.78], [5.244, 4.502, 22.546], [5.25, 6.943, 22.597], [5.146, 6.863, 18.823], [5.251, 9.751, 22.542], [8.131, 9.375, 15.929], [9.122, 8.631, 18.722], [9.351, 1.363, 14.819], [3.396, 7.228, 17.863], [3.6, 10.286, 14.962], [0.108, 3.072, 18.216], [10.496, 4.542, 20.589], [10.494, 7.266, 20.784], [0.005, 9.794, 20.585], [0.318, 5.014, 17.61], [1.752, 9.749, 22.54], [3.716, 10.34, 12.976], [3.497, 4.543, 20.59], [3.577, 3.076, 17.755], [10.497, 2.017, 20.783], [1.636, 4.946, 15.878], [5.145, 2.511, 16.306], [3.498, 7.264, 20.786], [8.745, 4.502, 22.544], [8.602, 3.149, 18.706], [7.002, 7.262, 20.778], [8.856, 10.185, 17.513], [8.432, 5.263, 15.535], [10.111, 4.067, 15.189], [1.752, 1.69, 22.592], [3.5, 0.544, 22.167], [4.903, 0.131, 16.474], [8.744, 6.946, 22.604], [7.113, 5.196, 17.06], [9.527, 6.877, 16.441], [6.178, 0.469, 14.742], [3.504, 9.788, 20.585], [6.998, 5.796, 22.173], [8.746, 3.132, 21.071], [5.459, 3.533, 18.726], [0.317, 9.324, 16.436], [10.245, 1.217, 17.484], [1.731, 3.012, 16.526], [6.996, 0.546, 22.172], [8.747, 8.382, 21.068], [7.575, 3.37, 15.488], [1.745, 4.498, 22.545], [8.752, 9.755, 22.537], [7.038, 0.801, 17.542], [8.08, 10.116, 14.095], [1.747, 8.38, 21.068], [1.716, 7.618, 18.89], [1.916, 2.997, 19.012], [0.188, 8.078, 11.822], [5.245, 1.695, 22.599], [5.247, 3.134, 21.071], [5.25, 8.38, 21.07], [1.741, 6.941, 22.598], [6.998, 9.792, 20.588], [10.493, 5.794, 22.174], [6.927, 2.81, 17.383], [3.377, 1.072, 17.374], [1.748, 3.132, 21.069], [3.495, 5.794, 22.176], [1.854, 7.04, 16.238], [8.746, 1.695, 22.598], [6.999, 4.54, 20.59], [6.711, 5.688, 18.928], [0.909, 2.423, 13.628], [0.329, 7.8, 15.628], [8.613, 6.111, 19.169], [6.016, 6.547, 12.033], [6.1, 2.492, 13.86], [3.279, 5.107, 17.142], [0.632, 6.557, 12.505], [2.475, 4.409, 14.134], [0.365, 6.64, 14.251], [7.647, 0.847, 12.441], [1.471, 0.737, 15.71], [3.75, 8.519, 12.183]]}, "structure_after_r2SCAN": {"cell_angstrom": [10.5, 10.5, 28.0], "elements": "Si O O O O Si Si O O O Si O Si O O Si Si O Si Si O O O O O O O Si O O Si O O O O O O O Si O Si Si O O Si O Si O O O O Si O O O O Si O O O Si O O Si O O Si O O Si Si Si O Hf Hf O O O O O O O O Hf O Hf O O O O O Hf O Hf O Hf O O O O O Hf Hf O O Hf Hf O O O O O Hf Hf O O O O Hf Hf O O O O Hf Hf O O O O Hf Hf O O Hf Hf O Hf Hf O O O Hf O Ge O O La O Ge O O O La O", "tags": "00000101101101110010101010110010110000110110010101101101111000011010010022122212111111222121212112212111221211122211112212211211122222211221221111111111111", "positions_angstrom": [[2.89, 8.423, 5.972], [7.888, 6.806, 6.32], [8.286, 2.009, 7.298], [9.665, 8.575, 5.824], [4.387, 8.602, 5.396], [9.48, 3.767, 11.558], [6.776, 9.222, 8.853], [4.173, 3.354, 9.939], [4.346, 8.689, 17.01], [8.072, 8.752, 7.989], [0.36, 9.492, 12.302], [3.515, 1.935, 13.181], [1.938, 3.24, 7.039], [7.205, 10.514, 9.743], [7.84, 5.912, 13.712], [8.084, 5.617, 9.869], [1.843, 8.073, 8.513], [3.144, 2.26, 6.559], [7.471, 6.92, 12.474], [1.388, 6.0, 6.514], [7.523, 8.432, 12.963], [4.971, 0.527, 5.806], [10.04, 9.387, 13.686], [1.742, 9.541, 5.614], [8.288, 4.181, 10.583], [8.966, 5.626, 8.508], [10.423, 5.028, 11.843], [9.888, 2.628, 14.126], [0.643, 9.047, 7.972], [0.4, 2.81, 6.734], [0.416, 1.256, 10.271], [2.182, 4.626, 6.276], [4.1, 6.594, 10.142], [8.89, 3.236, 12.975], [7.006, 9.18, 5.561], [5.868, 2.868, 6.251], [1.496, 6.551, 8.045], [10.315, 5.756, 6.216], [3.102, 7.439, 11.106], [6.136, 8.296, 9.992], [8.16, 8.385, 6.395], [6.677, 0.672, 11.128], [6.311, 2.218, 10.724], [10.125, 0.452, 6.344], [8.85, 5.644, 6.885], [2.052, 1.436, 10.19], [0.329, 9.528, 6.434], [2.168, 8.276, 10.057], [4.987, 1.571, 8.31], [10.328, 2.591, 10.93], [2.292, 6.333, 11.949], [9.874, 1.693, 7.316], [10.407, -0.024, 11.095], [5.273, 0.184, 11.724], [2.157, 7.042, 5.536], [6.55, 5.872, 9.441], [5.66, 6.814, 10.384], [2.241, 3.602, 11.502], [8.383, 6.684, 11.095], [5.635, 9.435, 7.726], [4.702, 1.822, 6.718], [6.578, 3.609, 8.612], [3.113, 8.473, 7.589], [2.341, 3.062, 13.034], [1.791, 10.056, 12.789], [1.97, 3.516, 8.624], [2.602, 2.993, 10.042], [10.328, 1.296, 8.8], [8.047, 4.34, 6.42], [5.52, 2.678, 9.395], [7.188, 3.207, 7.142], [5.518, 9.542, 6.113], [3.534, 1.805, 20.559], [10.534, 0.334, 21.952], [10.283, 6.71, 18.36], [7.03, 1.804, 20.563], [5.279, 4.292, 22.329], [5.285, 6.733, 22.38], [5.214, 6.762, 18.667], [5.286, 9.541, 22.325], [8.135, 9.242, 15.812], [9.109, 8.437, 18.55], [9.383, 1.227, 14.682], [3.443, 7.087, 17.725], [3.648, 10.16, 14.866], [0.134, 2.94, 18.02], [10.531, 4.332, 20.372], [10.528, 7.056, 20.566], [0.039, 9.583, 20.368], [0.407, 4.894, 17.472], [1.786, 9.538, 22.323], [3.754, 10.228, 12.9], [3.531, 4.333, 20.373], [3.597, 2.932, 17.611], [10.532, 1.807, 20.566], [1.687, 4.853, 15.758], [5.163, 2.388, 16.122], [3.532, 7.053, 20.569], [8.78, 4.292, 22.327], [8.621, 2.991, 18.495], [7.036, 7.051, 20.56], [8.898, 10.022, 17.381], [8.433, 5.138, 15.402], [10.13, 3.921, 15.147], [1.786, 1.48, 22.375], [3.535, 0.334, 21.95], [4.972, -0.024, 16.37], [8.778, 6.736, 22.386], [7.093, 5.073, 16.876], [9.558, 6.721, 16.28], [6.196, 0.324, 14.612], [3.538, 9.578, 20.368], [7.032, 5.586, 21.956], [8.78, 2.922, 20.854], [5.48, 3.353, 18.55], [0.31, 9.183, 16.319], [10.284, 1.07, 17.325], [1.799, 2.883, 16.354], [7.031, 0.336, 21.954], [8.782, 8.172, 20.851], [7.61, 3.22, 15.349], [1.78, 4.288, 22.328], [8.786, 9.545, 22.319], [7.04, 0.653, 17.373], [8.093, 10.034, 14.003], [1.781, 8.169, 20.851], [1.743, 7.491, 18.698], [1.932, 2.82, 18.813], [0.182, 7.998, 11.678], [5.28, 1.485, 22.382], [5.281, 2.924, 20.854], [5.285, 8.17, 20.852], [1.776, 6.73, 22.381], [7.033, 9.582, 20.371], [10.527, 5.584, 21.957], [6.948, 2.655, 17.223], [3.452, 0.926, 17.263], [1.783, 2.922, 20.852], [3.529, 5.584, 21.959], [1.901, 6.952, 16.055], [8.78, 1.484, 22.381], [7.033, 4.329, 20.372], [6.758, 5.551, 18.761], [0.917, 2.332, 13.534], [0.344, 7.675, 15.471], [8.667, 5.898, 18.969], [5.988, 6.484, 11.946], [6.03, 2.403, 13.795], [3.322, 5.0, 17.008], [0.637, 6.486, 12.366], [2.542, 4.311, 14.032], [0.368, 6.505, 14.104], [7.686, 0.803, 12.373], [1.518, 0.592, 15.607], [3.846, 8.412, 12.117]]}, "run_times": ["melt and quench of 2 cells with the learned potential PET-MAD, 64 runs (155 atoms): 2,180 to 5,433 s each on 4 vCPUs (AMD EPYC, Intel Xeon).", "r²SCAN relaxation, 128 runs (155 atoms): 104 to 811 s each on 16 vCPUs (AMD EPYC, Intel Xeon).", "HSE06 single point, 4 runs (155 atoms): 494 to 588 s each on 16 vCPUs (AMD EPYC)."]}